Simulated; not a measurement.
{"formula": "YAu4Bi", "space_group": "P6/mmm", "property": "orbital make-up of the electronic states", "method": {"name": "r²SCAN, with Löwdin's projections of the states", "program": "our DFT code", "known_error": "In our tests on 61 crystals, our DFT code and VASP agreed within 0.05 eV on a centre and 1 point on a share nine times in ten, but another choice of orbitals often changes a share by 10 to 60% of itself, and typically moves a centre by 0.1 eV, or by 0.3 for an early metal's d and 0.7 for a metal's p."}, "notes": ["Our DFT code projects the states on free atoms' orbitals, made orthogonal by Löwdin's method, and our own script averages over energy, so counts and shares are approximate.", "A shell's centre is the mean energy of the middle 80% of its filled states, over all its element's atoms, and its marks are the means around their 10% and 90% points. Its count includes its share of the bonds, so a formally empty shell has one too.", "Energies are from the Fermi level, and states are counted down to −12 eV, or −17 for Y 4d, Bi 6s and Bi 6p. A shell may have gaps between its marks, so its centre is a mean and needn't be a level. Weight in a distant band can pull a mark far out, and the centre too.", "Densities of states are of both spins, and are converged to about 5%, except beside narrow peaks and in dips. Those at the Fermi level are averaged over about 0.1 eV, so beside a steep edge they take in its tail.", "The rest of the states lies in shells that aren't named, such as most elements' outer s, or in no orbital, as between the atoms. Most metals' empty p shells aren't projected on, so their neighbours' counts and shares take in part of that weight.", "The d shell of Y is wide enough to take in part of the neighbours' states, so its weight in the filled states and at the Fermi level can be too high.", "These states are calculated without spin–orbit coupling, which would split Au 5d and Bi 6p."], "structure": {"cell": {"a": 4.819, "c": 6.412}, "sites": [["Y", "1a", 0, 0, 0], ["Au", "4h", "1/3", "2/3", 0.2329], ["Bi", "1b", 0, 0, 0.5]], "relaxed_in": "r²SCAN", "starting_structure": "a calculated one from the Alexandria database"}, "values": {"filled_shells": {"Y 4d": {"electrons_per_atom": 2.2, "centre_eV": -3.16, "lower_mark_eV": -6.5, "upper_mark_eV": -0.5}, "Au 5d": {"electrons_per_atom": 9.7, "centre_eV": -4.48, "lower_mark_eV": -5.9, "upper_mark_eV": -2.8}, "Bi 6s": {"electrons_per_atom": 1.9, "centre_eV": -11.23, "lower_mark_eV": -12.0, "upper_mark_eV": -5.0}, "Bi 6p": {"electrons_per_atom": 3.3, "centre_eV": -3.4, "lower_mark_eV": -6.6, "upper_mark_eV": -0.7}}, "states_at_the_fermi_level_per_eV_per_atom": 0.39, "mean_states_per_eV_per_atom_in_ranges_from_the_fermi_level": {"−1.5 to 0 eV": 0.39, "−0.3 to 0 eV": 0.32, "0 to 0.3 eV": 0.46, "0 to 1.5 eV": 0.41}, "shares_at_the_fermi_level_percent": {"Y 4d": 26, "Bi 6p": 21, "Au 5d": 13, "Bi 6s": 1, "the rest": 38}, "states_at_the_fermi_level_per_eV_per_atom_of_its_element": {"Y 4d": 0.61, "Au 5d": 0.078, "Bi 6s": 0.029, "Bi 6p": 0.5}}, "ground_state": {"method": "r²SCAN", "program": "our DFT code", "energy_above_hull_meV_per_atom": 72, "magnetic_order": "none"}, "notes_on_the_results": {"notes": ["Within 1.5 eV of the Fermi level the density of states, per eV and atom and averaged over about 0.1 eV, is highest (0.61) at +1.30 eV. Within 1.5 eV of the Fermi level it is lowest (0.25) at −0.35 eV."]}, "run_times": {"this_property": ["Our DFT code, r²SCAN single point with density of states (6 atoms, 486 k-points, 2,560-point k-mesh for the density of states): 24 s on 4 vCPUs (AMD EPYC)."]}}